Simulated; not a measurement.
{"formula": "Ca3Cr2H12", "space_group": "P-3m1", "property": "electric field gradients and quadrupole couplings", "method": {"name": "r²SCAN", "program": "dft", "known_error": "In our tests on 74 crystals, none a known magnet or with a U, 83 quadrupole couplings lay typically 10% from the measured ones, but small ones can be far off, and in four salts with nearly degenerate d orbitals Fe's Mössbauer splittings were mostly 1.6 to 3 times too large."}, "notes": ["The gradients are for atoms at rest. Vzz is the tensor's principal value of largest size. A coupling is the size of eQVzz/h, for the isotope's tabulated quadrupole moment Q (Stone, IAEA, INDC(NDS)-0833, 2021). A site's number counts its element's sites in the structure's order.", "The gradients are those of the magnetic state, whose order, uneven filling of the orbitals or slight distortion can give a site a gradient or an asymmetry that the structure's symmetry forbids. Where it makes a site's atoms differ, the largest is given. An NQR line leaves out the hyperfine field of that order, which would split it.", "Our tests had no ²H.", "The remaining notes are on the crystal's structure and ground state.", "r²SCAN can choose the wrong magnetic order, or give one to a crystal that really has none."], "caution": "The crystal's structure or ground state is in some doubt; see the notes after the results.", "structure": {"cell": {"a": 4.93, "c": 8.344}, "sites": [["Ca", "1a", 0, 0, 0], ["Ca", "2d", "1/3", "2/3", 0.3666], ["Cr", "2d", "1/3", "2/3", 0.7523], ["H", "6i", 0.1787, 0.8213, 0.6236], ["H", "6i", 0.5015, 0.4985, 0.8605]], "relaxed_in": "r²SCAN", "starting_structure": "a guess, made by putting other elements into a known structure and scaling its cell"}, "values": {"sites": {"Ca1": {"Vzz_1e21_V_per_m2": 1.03, "asymmetry": 0.03, "Vzz_axis": "along c", "isotope": "43Ca", "quadrupole_coupling_size_MHz": 1.02, "highest_NQR_line_MHz": 0.218}, "Ca2": {"Vzz_1e21_V_per_m2": -0.188, "asymmetry": 0.07, "Vzz_axis": "along c", "isotope": "43Ca", "quadrupole_coupling_size_MHz": 0.186, "highest_NQR_line_MHz": 0.04}, "Cr": {"Vzz_1e21_V_per_m2": 0.47, "asymmetry": 0.11, "isotope": "53Cr", "quadrupole_coupling_size_MHz": 1.7, "highest_NQR_line_MHz": 0.85}, "H1": {"Vzz_1e21_V_per_m2": 0.59, "asymmetry": 0.37, "isotope": "2H", "quadrupole_coupling_size_MHz": 0.041, "highest_NQR_line_MHz": 0.034}, "H2": {"Vzz_1e21_V_per_m2": 0.65, "asymmetry": 0.14, "isotope": "2H", "quadrupole_coupling_size_MHz": 0.045, "highest_NQR_line_MHz": 0.035}}}, "ground_state": {"method": "r²SCAN", "program": "dft", "energy_above_hull_meV_per_atom": 35, "magnetic_order": "antiferromagnetic"}, "notes_on_the_results": {"notes": ["The remaining notes are on the crystal's structure and ground state.", "Without a U, the gap in r²SCAN of a compound with moments on an open d shell can be several times too narrow."]}, "run_times": {"this_property": ["r²SCAN single point with electric field gradients (34 atoms, 144 k-points, spin-polarised): 39 s on 16 vCPUs (Intel Xeon)."]}}